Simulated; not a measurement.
{"formula": "LaMgGe", "space_group": "P4/nmm", "property": "surface energy and work function", "of": {"face": "(1 0 0)", "termination": "LaMgGe, with LaMgGe at 2.18 Å beneath it as cut"}, "method": {"name": "r²SCAN on a slab", "program": "dft", "known_error": "In our r²SCAN tests on four faces of Fe and Ni, work functions were 0.25 to 1.0 eV too low, and Fe's mean surface energy matched measurement; other magnets' are untested."}, "notes": ["The slab was started in the crystal's magnetic order, and no other was tried at the face.", "The surface stress is rough: in our test on one face of a metal, it went from 0.8 to 1.9 N/m with the mesh and the thickness.", "The moments are sizes, for each element's outermost atoms, however deep those lie. Each is within a sphere whose radius is about 0.4 of its atom's shortest bond, so a change in that bond at the face changes the value by that alone.", "The slab is bare and stoichiometric. A learned potential (PET-OMat) chose its cut and starting positions, from which r²SCAN relaxed it. A reconstruction may have been missed, and no other thickness was tried.", "The remaining notes are on the crystal's structure and ground state.", "r²SCAN can give a metal moments that are too large, or that the real one lacks, and can choose the wrong order."], "values": {"surface_energy_J_per_m2": 1.08, "work_function_eV": 3.2, "tensile_surface_stress_averaged_over_directions_N_per_m": 1.2, "outer_atoms_move_out_from_slab_middle_A": {"La": -0.04, "Mg": 0.21, "Ge": -0.14}, "moment_within_spheres_of_topmost_atoms_μB": {"La": 0.34}, "their_moment_within_spheres_in_the_crystal_μB": {"La": 0.31}}, "structure": {"origin_choice": 2, "cell": {"a": 4.369, "c": 7.806}, "sites": [["La", "2c", 0.25, 0.25, 0.3535], ["Mg", "2a", 0.75, 0.25, 0], ["Ge", "2c", 0.25, 0.25, 0.7749]], "relaxed_in": "r²SCAN", "starting_structure": "a calculated one from the Alexandria database", "slab": {"atoms": 18, "thickness_A": 13.1, "surface_cell": {"a": 4.37, "b": 7.81, "gamma": 90.0}}}, "ground_state": {"method": "r²SCAN", "program": "dft", "energy_above_hull_meV_per_atom": 1, "magnetic_order": "ferromagnetic"}, "notes_on_the_results": {"notes": ["The cut breaks 11.7 La–Ge (3.25 Å), 5.9 La–La (3.84 Å), 5.9 La–Mg (3.52 Å), 5.9 Mg–Ge (2.80 Å) and 5.9 Mg–Mg (3.09 Å) bonds per nm², for the two new faces together.", "Another cut of this face gives 1.15 J/m²."]}, "run_times": {"this_property": ["The learned potential PET-OMat, first guess at the structure, which DFT may not use (6 atoms): 12 s on 4 vCPUs (AMD EPYC).", "The learned potential PET-OMat, screening and relaxations of candidate slabs, 3 runs (at most 96 atoms): from 28 s (1 face) to 2.1 min (12 faces) on 16 vCPUs (AMD EPYC), summing to 3.3 min.", "r²SCAN relaxation in a fixed cell, 5 runs (spin-polarised, cell with vacuum): from 30 s (12 atoms, 81 k-points, 4 steps) to 2.5 min (18 atoms, 45 k-points, 5 steps) on 16 vCPUs, summing to 6.4 min.", "r²SCAN single point, 9 runs (spin-polarised): from 19 s (12 atoms, 169 k-points, cell with vacuum) to 2.5 min (36 atoms, 52 k-points, cell with vacuum) on 16 vCPUs, summing to 10 min.", "Together these used 5.4 vCPU-hours.", "These runs were for 4 cuts of its faces together."]}}